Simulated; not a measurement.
{"property": "capture of carriers at a defect's level", "host": "monoclinic HfO₂", "formula": "HfO2", "space_group": "P2_1/c", "defect": "Sc on a site of Hf next to Si on a site of Hf", "symbol": "Sc_Hf–Si_Hf", "level": "(-1/-2)", "method": "Every value is calculated by DFT, and not measured, in our plane-wave PAW DFT code. Each is under its method's name: the screened hybrid HSE06; DD-r²SCAN, which is r²SCAN with a share of 1/ε∞ = 0.22 of unscreened exact exchange; the middle-range hybrid HISS; or plain r²SCAN, whose gap is too narrow. The cell has 144 sites, on r²SCAN's lattice, with one mean-value k-point and smooth cutoffs centred on 510 eV (HSE06 and HISS) and 540 eV (DD-r²SCAN and r²SCAN). Each charge's start came from a search of many sites, shapes and spins in r²SCAN and HSE06, on an earlier build. HSE06 relaxed those starts. To find two states that a downhill path joins, one charge's structure is then given the other charge and relaxed. Each method relaxed both states at those spins, and followed each along the line through the minima, with closed shells kept unpolarised. Lower electronic states were searched for at both minima's structures, and not at the other points. The points take a looser SCF tolerance than the default, which moved a test's energy by under 0.2 meV. Where the carrier leaves its orbital on the defect, the difference of the two curves is extended as a straight line. Levels have Kumagai and Oba's correction (Phys. Rev. B 89, 195205), and count from that method's own band edges. The ions beyond the cell are added, as a second vibration that a point charge displaces, to the relaxation energies, Huang–Rhys factors, light, barriers and cross-sections. Cross-sections follow Alkauskas, Yan and Van de Walle (Phys. Rev. B 90, 075202), on each method's anharmonic curves. All take HSE06's electron–phonon coupling with the bands within 26 meV of the edge, uncorrected for the cell's charge, and a point charge's Sommerfeld factor at HSE06's harmonic mean mass. That analysis is by our own code. There is no spin–orbit coupling, dispersion term, vibrational entropy or narrowing of the gap by vibrations.", "lab_check": {"result": "This kind missed most of the marks that were set before it was compared with measurements. Only its levels passed. The figures are HSE06's, mostly for Si, Ge and GaN, and no gate oxide or silicon nitride was checked.", "levels": "Passed in HSE06 and DD-r²SCAN, and missed in the other two. 55 of 57 were found, and missed by 0.13 eV on average (10% of the gap), and by up to 0.67. DD-r²SCAN's missed by 0.13, HISS's by 0.18 and r²SCAN's by 0.28. Differences within a host missed by 0.14 eV, which is 90% of their mean size, though those over 0.2 eV had the right sign in 93% of pairs. The only three in oxides (Ga₂O₃ and ZnO) were all about 0.4 eV too shallow (34 to 71% of their depth). HSE06's gaps of GaN and AlN are 8% too narrow, and the other hybrids' 5 to 16% too wide. Oxides' gaps may be further off.", "relaxation_energies": "Missed. 20 were too large by 0.17 eV on average (53% of the measured mean), as an offset and not a factor, and the other hybrids' were larger still. In GaN about 0.07 eV of that comes from how the measured ones are defined. Changes within a host were good to 28%, and those over 0.1 eV had the right sign in 96% of pairs. Ten phonon energies were 37% too low, largely as they leave out the ions beyond the cell.", "light": "Missed. All 16 energies were too low, by 0.45 eV on average (17%; DD-r²SCAN's missed by 12% and HISS's by 11%) and by up to 1.3 in ZnO, though changes over 0.2 eV within a host all had the right sign. Ten widths in GaN were within 11% on average, but their order was unreliable.", "cross_sections": "Missed badly. 30 of 44 got a value. The 16 that release under three times their relaxation energy were off by a median factor of 10, and by up to 10⁵. The other 14 were off by a median factor of about 6,000, and by up to 10¹⁰ or more, nearly all too low, as were all 7 at attractive centres.", "barriers": "Missed. The cross-sections' own had a value for only 11, which missed by 0.02 eV on average, or as much as their size. Of the 16 classical barriers on the curves, 8 were under 0.1 eV, and the rest were 0.12 to 2.3 eV. So a high barrier or a small cross-section here doesn't show that the real capture is slow."}, "known_error": "A random sample, of 69 levels of 25 defects, was repeated in HSE06 in a cell about twice as large, at one k-point. In gaps over 2 eV the levels moved by 0.3% of the gap on average, the relaxation energies by 1.5% of their mean and the barriers by 5% of theirs. In narrower gaps those were 1.3%, 7% and 27%, the last mostly in a few cases. Cross-sections typically moved under twofold, but at worst by over 10⁵ (in Ge). By the later, fuller set of those repeats, about one in nine distances between the minima, and one in seven Huang–Rhys factors, moved by 10% or more. Searching 26 crossings in all coordinates changed their barriers by about 20% of their mean, and lowered 5 by over 0.1 eV. In a small cell, VASP's HSE06 repeated 172 sums of the two relaxation energies to 0.3% of their mean in the wider gaps, and to 0.5% in the narrower. In one more it ended in another electronic state, and was 55% higher. A barrier that rests on an extended curve is rough. Searching 61 defects again, with three times the random moves, found a lower state at 7 of their 183 stable charges (4%).", "definitions": "Q is the mass-weighted distance along the straight line from the higher charge's minimum (x = 0) to the lower's (x = 1). A charge's relaxation energy is its energy at the other's structure above its own minimum. Its phonon energy is from the cell's curvature along Q about that minimum, and its Huang–Rhys factor counts the phonons in its relaxation. A barrier on the curves is the least classical energy at which the two states meet, with the carrier at its band's edge. Tunnelling or a crossing off the line can make a real activation energy far lower, and a repulsive centre's field adds to it. Marcus's is (released − λ)²/4λ, for the mean relaxation energy λ, where the two are within twofold. A capture is inverted if it releases more than the final charge's relaxation energy. Light's energies are vertical ones, between the level and that band's edge. They're given where they lie in the gap and both charges keep the carrier on the defect, and don't show that it glows. A width is at half height, for a Gaussian. It takes one vibration along the line for all those in the cell, and so is narrower than they would give wherever soft and stiff ones both take part. A cross-section is for direct capture by many phonons alone, into one final structure, and is the coefficient over √(3kT/m), with the density-of-states mass. It leaves out capture through excited or hydrogen-like states, other vibrations, Auger capture and light, so a real one can be far larger. The carrier is taken to be in its band, though many oxides trap holes by themselves. A host's atom between the sites, with an empty site beside it, has sometimes just swung aside by about 1 Å, with its bonds whole. A small v is a vacancy.", "notes_with_values_in_HSE06_unless_they_name_another_method": ["In this host HSE06 traps a hole with no defect, about 0.11 eV from its band's edge. So a defect binds one only by as much as its level is deeper than that.", "Some of these results are doubtful; see the notes after them."], "band_gap_eV": {"HSE06": 5.72, "DD-r²SCAN": 6.58, "HISS": 6.58, "r²SCAN": 4.59}, "level_above_valence_band_eV": {"HSE06": 5.81, "DD-r²SCAN": 6.3, "HISS": 6.56, "r²SCAN": 4.92}, "distance_between_the_minima_u½Å": {"HSE06": 3.2, "DD-r²SCAN": 3.49, "HISS": 3.46, "r²SCAN": 2.89}, "longest_move_of_an_atom_Å": {"HSE06": 0.19, "DD-r²SCAN": 0.22, "HISS": 0.22, "r²SCAN": 0.18}, "part_of_each_relaxation_energy_from_ions_beyond_the_cell_eV": 0.28, "states": [{"charge": -1, "net_spin_μB": 0, "structure_in_HSE06": "One Si lies 0.55 Å from a 7-fold site of Hf, with 4 O at 1.63 to 1.70 Å. One Sc lies on a 7-fold site of Hf, with 7 O at 2.03 to 2.28 Å. Those two atoms are 2.96 Å apart.", "relaxation_energy_eV": {"HSE06": 1.16, "DD-r²SCAN": 1.32, "HISS": 1.35, "r²SCAN": 0.96}, "phonon_energy_meV": {"HSE06": 27, "DD-r²SCAN": 27, "HISS": 27, "r²SCAN": 26}, "Huang_Rhys_factor": {"HSE06": 36.0, "DD-r²SCAN": 42.0, "HISS": 42.0, "r²SCAN": 29.0}}, {"charge": -2, "net_spin_μB": 1, "structure_in_HSE06": "One Si lies 0.55 Å from a 7-fold site of Hf, with 4 O at 1.63 to 1.69 Å. One Sc lies on a 7-fold site of Hf, with 7 O at 2.03 to 2.29 Å. Those two atoms are 2.95 Å apart.", "relaxation_is_a_rough_one_from_an_extended_curve_in": "HSE06, DD-r²SCAN, HISS and r²SCAN", "relaxation_energy_eV": {"HSE06": 1.0, "DD-r²SCAN": 1.0, "HISS": 1.01, "r²SCAN": 0.74}, "phonon_energy_meV": {"HSE06": 22, "DD-r²SCAN": 24, "HISS": 24, "r²SCAN": 18}, "Huang_Rhys_factor": {"HSE06": 35.0, "DD-r²SCAN": 33.0, "HISS": 33.0, "r²SCAN": 29.0}}], "electron_capture": {"reaction": "Sc_Hf–Si_Hf(-1) + e⁻ → Sc_Hf–Si_Hf(-2)", "centre": "repulsive", "energy_released_eV": {"HSE06": -0.09, "DD-r²SCAN": 0.28, "HISS": 0.01, "r²SCAN": -0.33}, "barrier_rests_on_an_extended_curve_in": "HSE06, DD-r²SCAN, HISS and r²SCAN", "Marcus's_barrier_eV": {"HSE06": 0.32, "DD-r²SCAN": 0.17, "HISS": 0.29, "r²SCAN": 0.41}, "absorbed_light_that_frees_the_carrier_eV": {"HSE06": 1.06, "DD-r²SCAN": 1.59, "HISS": 1.36, "r²SCAN": 0.63}, "direct_multiphonon_cross_section_at_300_K_cm²": {"HSE06": 1.2e-20, "DD-r²SCAN": 1.4e-17, "HISS": 6.4e-20, "r²SCAN": 1.4e-22}, "its_range_among_the_hybrids_in_decades": 3.1, "in_HSE06": {"coupling_eV_per_u½Å": 0.11, "coupling_taken_at": "Sc_Hf–Si_Hf(-2)", "Sommerfeld_factor_at_300_K": 0.009, "coefficient_at_300_K_cm³_per_s": 1.1e-13, "cross_section_cm²": {"150 K": "under 1e-24", "450 K": 5.9e-19}, "its_activation_energy_near_300_K_eV": 0.29}}, "hole_capture": {"reaction": "Sc_Hf–Si_Hf(-2) + h⁺ → Sc_Hf–Si_Hf(-1)", "centre": "attractive", "energy_released_eV": {"HSE06": 5.81, "DD-r²SCAN": 6.3, "HISS": 6.56, "r²SCAN": 4.92}, "barrier_on_the_curves_eV": {"HSE06": "over 2.5", "DD-r²SCAN": "over 2.5", "HISS": "over 2.5", "r²SCAN": "over 2.5"}, "Marcus's_barrier_eV": {"HSE06": "over 2.5", "DD-r²SCAN": "over 2.5", "HISS": "over 2.5", "r²SCAN": "over 2.5"}, "emitted_light_eV": {"HSE06": 4.66, "DD-r²SCAN": 4.99, "HISS": 5.21, "r²SCAN": 3.96}, "its_width_at_0_K_eV": {"HSE06": 0.53, "DD-r²SCAN": 0.55, "HISS": 0.56, "r²SCAN": 0.52}, "doubts_on_the_cross_section": "In HSE06 the capture releases over three times its relaxation energy, where one vibration gives far too little, and other routes usually take over. An attractive centre often captures much faster through its hydrogen-like states.", "direct_multiphonon_cross_section_at_300_K_cm²": {"HSE06": "under 1e-24", "DD-r²SCAN": "under 1e-24", "HISS": "under 1e-24", "r²SCAN": "under 1e-24"}, "in_HSE06": {"coupling_eV_per_u½Å": 0.0099, "coupling_taken_at": "Sc_Hf–Si_Hf(-2)", "Sommerfeld_factor_at_300_K": 30.0}}, "agreement_between_methods": {"the_level_lies": {"outside the gap": "HSE06 and r²SCAN", "in the gap's upper half": "DD-r²SCAN and HISS"}, "the_lower_barrier_on_the_curves_is": {"the electron's": "HSE06, DD-r²SCAN, HISS and r²SCAN"}, "the_electron's_capture_is": {"not inverted": "HSE06, DD-r²SCAN, HISS and r²SCAN"}, "the_hole's_capture_is": {"inverted": "HSE06, DD-r²SCAN, HISS and r²SCAN"}, "range_of_λ_among_the_hybrids_as_percent_of_its_mean": 9}, "atoms_in_HSE06": {"orbital_that_takes_the_carrier": "By Löwdin's projections at x = 0.75 and one k-point, which can make like atoms differ, it has 30% on Hf1 (mostly d), 25% on Hf3 (mostly d) and 6% on Hf2 (mostly d), and 16% on the half of the atoms that is furthest from the defect.", "bonds_and_near_distances_that_change_most_Å_from_-1_to_-2": ["Hf1–Hf3 3.56 → 3.33", "Hf5–O12 2.224 → 2.111", "Hf3–O12 2.122 → 2.214", "Hf3–O13 1.985 → 2.069", "Hf1–O11 2.022 → 2.105", "Hf4–O12 2.260 → 2.190", "Hf1–O14 2.091 → 2.161"], "columns": "atom | place at x = 0, in Å from the defect's middle | move to x = 1, in Å | moments at x = 0 and 1, in μB | Bader charges likewise", "nearest_atoms": ["Si1 | -0.96 0.18 -1.11 | 0.01 0.07 0.03 | 0.00 0.03 | 3.27 3.26", "Sc1 | 0.96 -0.18 1.11 | 0.01 0.00 0.01 | 0.00 0.00 | 2.18 2.17", "O1 | 0.30 -0.81 -0.85 | 0.01 0.06 -0.01 | 0.00 0.00 | -1.54 -1.54", "O2 | -0.38 1.55 -1.86 | 0.01 0.07 0.02 | 0.00 0.00 | -1.55 -1.55", "O3 | -0.94 0.79 0.47 | 0.04 0.04 0.04 | 0.00 0.00 | -1.53 -1.54", "O4 | -1.99 -0.74 -2.10 | -0.01 0.16 0.04 | 0.00 0.05 | -1.57 -1.60", "O5 | -0.23 -1.65 1.85 | 0.01 -0.01 -0.01 | 0.00 0.00 | -1.36 -1.37", "O6 | 1.63 1.31 2.50 | 0.00 -0.03 0.01 | 0.00 0.00 | -1.41 -1.41", "O7 | 2.55 -1.30 0.12 | -0.01 0.00 0.00 | 0.00 0.00 | -1.41 -1.41", "O8 | 2.05 1.40 -0.11 | 0.01 0.01 0.00 | 0.00 0.00 | -1.41 -1.41", "O9 | 2.13 -1.23 2.77 | 0.01 -0.01 0.01 | 0.00 0.00 | -1.41 -1.41", "O10 | -2.73 -1.40 0.27 | 0.03 -0.01 -0.02 | 0.00 0.00 | -1.36 -1.36", "Hf1 | -3.67 -2.25 -1.41 | 0.10 -0.01 -0.09 | 0.00 0.29 | 2.77 2.56", "Hf2 | -3.28 -0.05 -4.08 | 0.02 -0.01 0.03 | 0.00 0.06 | 2.77 2.74", "Hf3 | -0.99 -2.78 -3.69 | -0.09 0.04 0.04 | 0.00 0.27 | 2.74 2.54", "O11 | -4.94 -0.81 -0.76 | 0.03 0.02 -0.03 | 0.00 0.01 | -1.35 -1.35", "O12 | -2.59 -3.78 -2.70 | -0.06 -0.18 0.03 | 0.00 0.05 | -1.42 -1.44", "Hf4 | -1.50 -4.90 -1.07 | -0.01 -0.03 0.00 | 0.00 0.01 | 2.77 2.76", "Hf5 | -3.29 -5.35 -4.11 | 0.00 -0.03 0.01 | 0.00 0.01 | 2.77 2.75", "O13 | 0.12 -4.26 -4.42 | -0.05 -0.05 0.05 | 0.00 0.01 | -1.35 -1.36", "O14 | -5.39 -3.38 -1.76 | 0.01 -0.02 -0.02 | 0.00 0.01 | -1.36 -1.36"]}, "curves_in_HSE06": {"columns": "x | Q in u½Å | the cell's energy in eV above its own minimum, of Sc_Hf–Si_Hf(-1) | of Sc_Hf–Si_Hf(-2). Brackets mark a point that the curve leaves out, as one charge's electrons are changing their state there or before it, and a dash one that wasn't obtained.", "points": ["-1.70 | -5.45 | 2.605 | (2.777)", "-1.25 | -4.01 | 1.403 | (1.600)", "-0.82 | -2.64 | 0.602 | (0.818)", "-0.40 | -1.28 | 0.141 | (0.367)", "0.00 | 0.00 | 0.000 | (0.209)", "0.25 | 0.80 | 0.055 | (0.184)", "0.50 | 1.60 | 0.219 | (0.115)", "0.75 | 2.40 | 0.492 | 0.035", "1.00 | 3.20 | 0.874 | 0.000", "1.52 | 4.87 | 2.015 | 0.194", "1.90 | 6.08 | 3.134 | 0.619", "2.32 | 7.44 | 4.667 | 1.411", "2.76 | 8.85 | 6.565 | 2.608"]}, "host_crystal": {"primitive_cell_Å": ["5.1136 0.0000 -0.0068", "0.0000 5.1816 0.0000", "-0.8647 0.0000 5.2237"], "supercell_matrix": [[-1, 2, -1], [1, 2, 1], [2, -1, -1]], "nearest_image_Å": 12.4, "means_over_directions_in_r²SCAN": {"optical_permittivity": 4.55, "static_permittivity": 17.6, "mean_longitudinal_optical_phonon_meV": 83}, "masses_of_one_band_and_valley_in_HSE06": {"electron": {"density_of_states": 1.6, "harmonic_mean": 1.3}, "hole": {"density_of_states": 3.1, "harmonic_mean": 2.7}}}, "notes_on_the_results": {"notes_with_values_in_HSE06_unless_they_name_another_method": ["This Sc_Hf–Si_Hf(-2) lies 0.96 eV above the lowest that was found at that charge, and so is metastable. The level between the two charges' lowest states is at 4.85 eV from the valence band's edge.", "In HSE06 and r²SCAN the level lies outside the gap, so one of the two charges would give up its carrier to a band."]}, "run_times": ["HSE06 relaxation and search for lower electronic states in our DFT code, 4 runs (144 atoms): 29 to 45 s each on one H100.", "HSE06 in our DFT code: both charges' relaxations, the points of both curves, and the searches for lower electronic states (144 atoms): 231 s on one H100.", "HSE06 relaxation of the perfect supercell, and band edges in the primitive cell, in our DFT code (144 atoms): 19 s on one H200.", "HSE06 electron–phonon couplings with the band edges in our DFT code (144 atoms): 113 s on one H100.", "DD-r²SCAN in our DFT code: both charges' relaxations, the points of both curves, and the searches for lower electronic states (144 atoms): 326 s on one H100.", "DD-r²SCAN relaxation of the perfect supercell, and band edges in the primitive cell, in our DFT code (144 atoms): 17 s on one H200.", "HISS in our DFT code: both charges' relaxations, the points of both curves, and the searches for lower electronic states (144 atoms): 304 s on one H100.", "HISS relaxation of the perfect supercell, and band edges in the primitive cell, in our DFT code (144 atoms): 49 s on one H200.", "r²SCAN in our DFT code: both charges' relaxations, the points of both curves, and the searches for lower electronic states (144 atoms): 1,546 s on 32 vCPUs (AMD EPYC 9755).", "r²SCAN relaxation of the perfect supercell, and band edges in the primitive cell, in our DFT code (144 atoms): 20 s on 32 vCPUs (AMD EPYC)."]}